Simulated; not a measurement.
{"formula": "Ta2SiC", "space_group": "P6_3/mmc", "property": "optical response and colour of a metal", "method": {"name": "r²SCAN", "program": "dft", "known_error": "In our tests on 21 metals, its reflectance near 633 nm missed the measured one by 4 percentage points in the median, but by 19 to 28 in copper, TiN and AuAl₂, and in an earlier test by 38 in VN."}, "notes": ["The spectrum is that of independent particles, without local fields or spin–orbit coupling. The free electrons' damping isn't calculated, but taken as 0.1 eV. The transitions between bands are smeared by 0.1 eV, and their lifetimes, which would smooth peaks and dips, are left out.", "A reflectance is a flat surface's at normal incidence, and the colour is that of its mirror reflection in daylight. They and ε are means over polarisations. The film is free-standing and has that mean ε, and the sunlight is AM1.5G. The sphere is far smaller than the wavelength, and a value for a range is a mean over photon energy. The dip is the lowest clear local minimum from 390 to 750 nm, and its place is only rough.", "The lowest plasmon is taken as the first energy at which ε₁ rises through zero with an ε₂ under 2, or under 5 if that zero is sharp. The strongest peak of energy loss can lie far higher. Over 8 eV ε₁ often grazes zero, so the plasmon can be many eV wide, and another zero could have counted. Its energy hasn't been tested against measurement."], "values": {"unscreened_plasma_energy_of_free_electrons_eV": 4.51, "least_unscreened_plasma_energy_over_polarisations_eV": 4.12, "polarisation_of_plasmon_and_onset": "along c", "lowest_plasmon_eV": 21.53, "interband_onset_eV": null, "reflectance_percent": {"450 nm": 48, "550 nm": 62, "633 nm": 60, "650 nm": 58}, "permittivity_at_633_nm": {"ε1": 10, "ε2": 39}, "dip_in_reflectance": {"wavelength_nm": 730, "reflectance_percent": 52}, "interband_ε2": {"0.5 eV": 42, "0.75 eV": 38, "1 eV": 26, "1.25 eV": 22, "1.5 eV": 24, "2 eV": 39, "3 eV": 16, "5 eV": 10}, "colour_CIELAB": {"L*": 82, "a*": -2, "b*": 12, "C*": 12}, "sunlight_absorbed_by_an_opaque_piece_percent": 43, "daylight_through_a_10_nm_film_percent": 17, "width_of_hyperbolic_range_eV": 0.0, "absorption_of_a_small_sphere_in_water_um2_per_um3": {"400 to 700 nm": 12, "700 to 1350 nm": 4.7}, "mean_interband_ε2_from_800_to_2500_nm": 30}, "structure": {"cell": {"a": 3.217, "c": 12.246}, "sites": [["Ta", "4f", "1/3", "2/3", 0.5971], ["Si", "2c", "1/3", "2/3", 0.25], ["C", "2a", 0, 0, 0]], "relaxed_in": "r²SCAN", "starting_structure": "a calculated one from the Open Quantum Materials Database"}, "ground_state": {"method": "r²SCAN", "program": "dft", "energy_above_hull_meV_per_atom": 68, "magnetic_order": "none"}, "notes_on_the_results": {"notes": ["The free electrons' plasma energy is 4.51 eV (4.1 across c and 5.2 along c). The plasmon is given for light polarised along c, where the crystal conducts best. That polarisation's ε₁ first rises through zero at 1.29 eV, but with an ε₂ of 23 that is too damped to count as a plasmon. The lowest zero that is sharp, or has little loss, is the plasmon at 21.53 eV.", "Up to 8 eV, the mean ε₂ of the transitions between bands has a local peak of 39 at 2.0 eV. For light polarised along c, the ε₂ of the transitions between bands is already over 1 at 0.3 eV, the lowest energy that is looked at, so no onset is given. A clear window, in which it stays under 1 just above the plasmon, is looked for only where the plasmon lies under 5 eV.", "At 633 nm, depending on the polarisation, it reflects 63% across c and 55% along c, a contrast of 8 points.", "The absorption of a small sphere of it in water has no strong, clear peak between 0.5 and 5 eV, but rises to 47 μm² per μm³ by 5 eV. The sphere's plasmon needs ε₁ near −3.5 and a small ε₂.", "From 4.92 eV to 6.47 eV, ε₁ is negative for one polarisation and positive for another, and that is the widest of several such stretches. But to count as hyperbolic it has to be larger in size than ε₂ in both, and no such range is 0.05 eV wide. Within that stretch it comes nearest at 6.09 eV, where ε is −1.1 + 8.2i across c and 1.3 + 9.2i along c."]}, "run_times": {"this_property": ["r²SCAN single point with independent-particle optics (8 atoms, 784 k-points, 55 empty bands): 5.2 min on 4 vCPUs (AMD EPYC)."]}}